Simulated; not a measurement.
{"formula": "Ti4GaAl5", "space_group": "P4/m", "property": "electric field gradients and quadrupole couplings", "method": {"name": "r²SCAN", "program": "dft", "known_error": "In our tests on 74 crystals, 83 quadrupole couplings of various elements lay typically 10% from the measured ones, and within 25% four times in five, though small ones can be far off."}, "notes": ["The gradients are for atoms at rest. Vzz is the tensor's principal value of largest size. A coupling is the size of eQVzz/h, for the isotope's tabulated quadrupole moment Q (Stone, IAEA, INDC(NDS)-0833, 2021). A site's number counts its element's sites in the structure's order."], "caution": "Some of these results are doubtful; see the notes after them.", "values": {"sites": {"Ti": {"Vzz_1e21_V_per_m2": -3.05, "asymmetry": 0.69, "isotope": "49Ti", "quadrupole_coupling_size_MHz": 18.2, "highest_NQR_line_MHz": 3.7}, "Ga": {"Vzz_1e21_V_per_m2": -6.63, "asymmetry": 0.0, "isotope": "69Ga", "quadrupole_coupling_size_MHz": 27.4, "highest_NQR_line_MHz": 13.7}, "Al1": {"Vzz_1e21_V_per_m2": 2.5, "asymmetry": 0.0, "Vzz_axis": "along c", "isotope": "27Al", "quadrupole_coupling_size_MHz": 8.85, "highest_NQR_line_MHz": 2.65}, "Al2": {"Vzz_1e21_V_per_m2": 2.02, "asymmetry": 0.91, "Vzz_axis": "at right angles to c", "isotope": "27Al", "quadrupole_coupling_size_MHz": 7.16, "highest_NQR_line_MHz": 1.92}}}, "structure": {"cell": {"a": 6.281, "c": 3.994}, "sites": [["Ti", "4j", 0.1199, 0.3023, 0], ["Ga", "1b", 0, 0, 0.5], ["Al", "1c", 0.5, 0.5, 0], ["Al", "4k", 0.1907, 0.6008, 0.5]], "relaxed_in": "r²SCAN", "starting_structure": "a calculated one from the Open Quantum Materials Database"}, "ground_state": {"method": "r²SCAN", "program": "dft", "energy_above_hull_meV_per_atom": 12, "magnetic_order": "none"}, "notes_on_the_results": {"notes": ["By Löwdin's projections, Al1's p orbital along the axis of Vzz holds 0.63 electrons, and the two across it 0.80 each on average; Al2's p orbital along the axis of Vzz holds 0.70 electrons, and the two across it 0.85 each on average. These counts move charge from anions to cations, so they compare only between sites with like neighbours, and to about 0.03 electron. In our tests an imbalance of under 0.2 electron followed the gradient poorly.", "At Ti and Ga, a coarser mesh of k-points may change the gradient by up to a quarter, or by 0.04 × 10²¹ V/m² where it is small.", "Where the asymmetry is near 1, Vzz's sign and axis say little."]}, "run_times": {"this_property": ["r²SCAN single point with electric field gradients, 2 runs (10 atoms): 14 s (2,548 k-points) and 15 s (1,078 k-points) on 16 vCPUs (AMD EPYC).", "r²SCAN single point (10 atoms, 576 k-points): 25 s on 4 vCPUs (AMD EPYC).", "Together these used 9.4 vCPU-minutes."]}}